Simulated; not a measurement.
{"material": "amorphous SiO₂/largely crystalline HfO₂ with an oxide layer of 75% Li and 25% Eu", "family": "dipole layers between amorphous silica and largely crystalline hafnia", "design": {"dopant": "Li", "codopant": "Eu", "share": 25}, "added_cations_1e14_per_cm2": {"Eu": 1.81, "Li": 5.44}, "method": "Learned potentials made this structure. NEP89 quenched the two films, and PET-MAD relaxed them, and then, with every mass set to 25 u, melted the middle of the stack at 5000 K, held it at 3200 K for 4.5 ps, cooled it to 1400 K in 9 ps and then to 100 K, and relaxed it. r²SCAN in VASP at 420 eV (PAW, Γ point, dipole correction) then relaxed it for up to 12 steps, towards 0.12 eV/Å. Atoms tagged 0 stayed where the potentials put them, and those tagged 2 moved as one body. A threshold shift is the vacuum step of a blank, which is the same stack with a layer of HfO₂, less this stack's. The learned potential is poor for open 4f shells, so it melted Y in place of Eu, and only the DFT relaxation tells the two apart. There Eu is trivalent, with its 4f electrons held in the core, so their levels are left out of the gap. Our DFT code has no PAW file of Eu, Gd or Yb with 4f in the core, so VASP calculated these cells. The undoped ones are our DFT code's.", "check_against_measurements": "This method missed its check: for six elements, differences between mean shifts were 0.32 V off, where 0.25 was allowed and predicting no change gives 0.44. That supports a large change's direction, and not its size. The other quantities are unchecked. No measured shift was compared for Eu. No measured shift was compared for Li.", "limits": "There is no silicon channel, gate metal or fixed charge, and the layer was put at the interface by hand. The potentials have no explicit long-range electrostatics. PET-MAD's energies favour large dipoles more than r²SCAN's do, so it probably exaggerates differences between layers. The slab's free faces can set its gap. The melt's height is fixed by an assumed volume for each oxide, which the added thickness mostly repeats.", "note": "This is one small glass. Its step scatters from glass to glass by 0.6 to 1.2 V, depending on the layer, so only the mean of many is a prediction. A state's shares are of its weight inside VASP's PAW spheres, and another division would give other shares.", "zero_of_the_shifts": "The blank only adds HfO₂ to HfO₂, which should shift nothing, yet its vacuum step lies 0.26 ± 0.05 V from that of the stack with no layer, for an unknown cause. So the zero of these shifts is unsure by about that much, and those from the blank were mostly more negative than the measured ones.", "threshold_shift_of_all_cells_V": {"mean": -0.708, "standard_error": 0.075, "cells": 128, "mean_from_the_stack_with_no_layer": -0.443}, "r2SCAN": {"vacuum_step_hafnia_less_silica_eV": -1.96, "slab_gap_eV": 3.451, "highest_filled_state_shares": {"Si": 0.01, "O": 0.98, "Hf": 0.0, "Li": 0.0, "Eu": 0.0}, "lowest_empty_state_shares": {"Si": 0.0, "O": 0.16, "Hf": 0.84, "Li": 0.0, "Eu": 0.0}, "threshold_shift_V": 0.182, "largest_force_left_eV_per_angstrom": 0.113, "dopants": {"Eu": {"effective_coordination_number": 5.36, "oxygen_bond_angstrom": 2.329, "share_of_its_oxygens_on_Si": 0.55, "share_of_its_oxygens_on_Hf": 0.64}, "Li": {"effective_coordination_number": 2.9, "oxygen_bond_angstrom": 1.961, "share_of_its_oxygens_on_Si": 0.81, "share_of_its_oxygens_on_Hf": 0.38}}, "Si_O_Si_bridges": 42, "oxygens_on_one_Si": 13, "O_O_bonds": 0}, "structure_from_the_learned_potentials": {"cell_angstrom": [10.5, 10.5, 28.0], "elements": "Si O O Si O O O O O O O O O O Si O O O O Si O Si O Si O O O Si O O Si O Si Si O O O O O Si O O Si Si Si Si Si O O O O O O Si Si O O O Si Si Si Si O O O O O O Si Si O O O O O Hf O O Hf Hf O O O Hf Hf O Hf O Hf O O Hf O O O O O O O O O O Hf Hf O Hf O Hf Hf Hf O O Hf O O O O O O O O Hf O O O O O O Hf O O Hf O Hf Hf O Hf O Hf Hf Hf O O O Li O Li Li O O O O O Li Li Li Eu Eu", "tags": "01100000110010110111111101010010011001101110101111100110110000110000011012222112121222122211122222122121112111112111221112112121122211112221212211111111111111", "positions_angstrom": [[5.218, 5.362, 8.021], [4.066, 6.95, 12.169], [9.639, 7.752, 12.245], [4.324, 3.213, 6.132], [1.137, 1.319, 5.948], [6.629, 0.207, 6.15], [0.399, 10.289, 8.102], [4.559, 6.758, 7.462], [3.321, 4.34, 9.768], [2.353, 4.872, 13.181], [2.836, 3.386, 5.49], [2.194, 7.564, 6.678], [0.715, 8.565, 10.259], [7.838, 1.337, 8.268], [1.968, 3.587, 9.33], [9.01, 5.78, 10.142], [4.456, 1.588, 6.261], [8.984, 9.153, 9.799], [5.404, 8.951, 13.289], [2.623, 0.716, 15.267], [5.448, 5.43, 9.604], [4.32, 9.822, 9.512], [3.26, 0.167, 10.357], [7.527, 1.242, 14.912], [0.028, 6.51, 5.53], [9.923, 2.502, 12.256], [10.154, 7.907, 7.683], [9.887, 8.925, 11.253], [5.563, 3.87, 5.256], [4.366, 4.037, 7.555], [3.26, 1.646, 10.985], [4.326, 9.26, 6.309], [7.028, 4.199, 5.958], [9.674, 4.776, 9.134], [9.958, 10.396, 11.895], [3.38, 8.829, 8.674], [7.637, 2.713, 6.166], [5.256, 9.013, 10.583], [6.59, 10.436, 15.237], [1.472, 2.885, 6.226], [4.581, 2.313, 10.387], [6.716, 7.194, 11.796], [5.366, 7.974, 11.947], [0.607, 7.782, 6.36], [3.915, 5.453, 12.856], [0.201, 0.11, 6.481], [9.02, 1.217, 12.12], [6.563, 2.54, 14.612], [2.223, 10.439, 16.654], [9.446, 8.228, 16.819], [4.057, 0.168, 14.704], [1.792, 2.91, 7.818], [9.182, 0.542, 6.169], [4.934, 3.941, 10.348], [7.819, 2.41, 9.574], [9.522, 5.233, 7.579], [6.601, 3.388, 9.9], [1.862, 2.384, 10.475], [10.381, 8.952, 8.915], [7.81, 1.194, 6.666], [5.103, 0.162, 6.702], [3.623, 8.076, 7.248], [0.778, 4.676, 9.518], [9.156, 3.237, 9.257], [5.194, 0.178, 8.31], [0.514, 9.245, 5.645], [6.644, 5.122, 7.253], [0.252, 3.848, 5.753], [9.777, 5.136, 5.992], [5.28, 9.598, 14.757], [3.245, 1.729, 12.573], [8.309, 4.967, 5.27], [7.653, 6.659, 18.068], [5.458, 8.606, 20.919], [5.46, 5.887, 20.735], [1.962, 7.142, 22.317], [1.961, 5.888, 20.735], [4.794, 4.399, 11.947], [8.999, 7.957, 18.757], [5.456, 1.886, 22.308], [5.208, 3.243, 16.893], [3.707, 0.593, 22.673], [5.501, 5.792, 16.634], [7.208, 9.724, 21.205], [0.209, 4.479, 21.222], [1.956, 3.361, 20.926], [8.785, 6.269, 16.152], [7.205, 3.034, 22.742], [8.955, 1.886, 22.311], [8.958, 3.365, 20.93], [4.049, 4.409, 18.992], [9.85, 3.266, 16.694], [10.414, 5.205, 16.815], [7.207, 8.288, 22.739], [1.952, 0.638, 20.722], [8.962, 5.893, 20.741], [8.955, 0.639, 20.722], [1.96, 8.608, 20.919], [6.857, 1.326, 18.368], [0.206, 3.033, 22.744], [5.457, 0.636, 20.721], [6.848, 4.235, 19.139], [3.708, 4.476, 21.215], [1.935, 0.688, 18.522], [4.639, 5.438, 14.341], [1.227, 5.443, 14.948], [3.71, 8.29, 22.738], [2.247, 7.639, 18.967], [3.783, 6.878, 16.095], [6.314, 4.464, 15.305], [4.164, 7.127, 18.33], [2.65, 5.121, 16.392], [5.459, 7.14, 22.318], [8.001, 1.309, 10.807], [3.204, 9.522, 19.071], [8.077, 4.238, 16.388], [7.205, 0.592, 22.678], [3.712, 5.845, 22.69], [4.915, 8.562, 15.949], [2.372, 7.22, 14.678], [0.314, 7.373, 19.242], [3.709, 9.725, 21.201], [7.698, 9.484, 19.054], [10.244, 6.775, 14.779], [7.209, 5.845, 22.695], [2.968, 2.312, 15.371], [8.959, 8.611, 20.927], [0.116, 10.178, 18.937], [8.696, 0.759, 18.391], [5.459, 3.36, 20.923], [0.216, 5.846, 22.698], [1.955, 1.886, 22.31], [1.361, 2.459, 17.583], [5.55, 2.625, 18.808], [5.758, 5.833, 18.577], [9.493, 2.506, 18.489], [0.21, 9.727, 21.203], [0.204, 0.592, 22.678], [8.961, 7.143, 22.323], [3.158, 3.348, 17.178], [7.208, 4.479, 21.22], [1.345, 0.384, 14.342], [3.706, 3.034, 22.739], [0.213, 8.289, 22.737], [4.589, 1.95, 13.893], [2.03, 7.789, 17.05], [10.412, 6.359, 11.184], [7.448, 10.22, 9.649], [8.223, 0.886, 13.493], [7.502, 5.992, 14.657], [0.397, 3.568, 14.881], [3.685, 1.77, 18.552], [8.655, 1.394, 16.148], [4.732, 9.116, 17.904], [7.207, 6.065, 10.425], [8.079, 6.976, 13.002], [1.314, 2.537, 13.173], [0.8, 8.681, 15.45]]}, "structure_after_r2SCAN": {"cell_angstrom": [10.5, 10.5, 28.0], "elements": "Si O O Si O O O O O O O O O O Si O O O O Si O Si O Si O O O Si O O Si O Si Si O O O O O Si O O Si Si Si Si Si O O O O O O Si Si O O O Si Si Si Si O O O O O O Si Si O O O O O Hf O O Hf Hf O O O Hf Hf O Hf O Hf O O Hf O O O O O O O O O O Hf Hf O Hf O Hf Hf Hf O O Hf O O O O O O O O Hf O O O O O O Hf O O Hf O Hf Hf O Hf O Hf Hf Hf O O O Li O Li Li O O O O O Li Li Li Eu Eu", "tags": "01100000110010110111111101010010011001101110101111100110110000110000011012222112121222122211122222122121112111112111221112112121122211112221212211111111111111", "positions_angstrom": [[5.218, 5.362, 8.021], [4.174, 7.054, 12.029], [9.689, 8.015, 12.3], [4.324, 3.213, 6.132], [1.137, 1.319, 5.948], [6.629, 0.207, 6.15], [0.399, 10.289, 8.102], [4.559, 6.758, 7.462], [3.318, 4.384, 9.771], [2.422, 5.077, 13.018], [2.836, 3.386, 5.49], [2.194, 7.564, 6.678], [0.733, 8.582, 10.253], [7.838, 1.337, 8.268], [1.981, 3.614, 9.302], [9.059, 5.834, 10.149], [4.456, 1.588, 6.261], [9.008, 9.24, 9.808], [5.537, 9.107, 13.151], [2.772, 1.034, 15.028], [5.459, 5.452, 9.593], [4.336, 9.829, 9.485], [3.299, 0.151, 10.384], [7.642, 1.481, 14.782], [0.028, 6.51, 5.53], [9.89, 2.74, 12.108], [10.154, 7.907, 7.683], [9.955, 9.118, 11.236], [5.563, 3.87, 5.256], [4.366, 4.037, 7.555], [3.306, 1.666, 10.905], [4.326, 9.26, 6.309], [7.028, 4.199, 5.958], [9.692, 4.803, 9.137], [10.121, 10.628, 11.762], [3.38, 8.829, 8.674], [7.637, 2.713, 6.166], [5.372, 9.076, 10.49], [6.681, 10.692, 15.11], [1.472, 2.885, 6.226], [4.58, 2.33, 10.206], [6.813, 7.264, 11.702], [5.478, 8.069, 11.852], [0.607, 7.782, 6.36], [4.003, 5.566, 12.722], [0.201, 0.11, 6.481], [9.096, 1.386, 12.021], [6.735, 2.804, 14.442], [2.36, 10.822, 16.441], [9.562, 8.553, 16.589], [4.182, 0.416, 14.489], [1.792, 2.91, 7.818], [9.182, 0.542, 6.169], [4.952, 3.955, 10.292], [7.822, 2.434, 9.539], [9.522, 5.233, 7.579], [6.608, 3.417, 9.869], [1.882, 2.388, 10.424], [10.381, 8.952, 8.915], [7.81, 1.194, 6.666], [5.103, 0.162, 6.702], [3.623, 8.076, 7.248], [0.792, 4.69, 9.506], [9.149, 3.272, 9.234], [5.194, 0.178, 8.31], [0.514, 9.245, 5.645], [6.644, 5.122, 7.253], [0.252, 3.848, 5.753], [9.777, 5.136, 5.992], [5.393, 9.842, 14.582], [3.357, 1.884, 12.47], [8.309, 4.967, 5.27], [7.753, 7.041, 17.831], [5.576, 9.072, 20.639], [5.578, 6.354, 20.455], [2.08, 7.608, 22.036], [2.079, 6.354, 20.455], [4.847, 4.414, 11.893], [9.1, 8.343, 18.514], [5.574, 2.352, 22.028], [5.356, 3.558, 16.674], [3.824, 1.06, 22.393], [5.566, 6.094, 16.433], [7.325, 10.19, 20.925], [0.327, 4.945, 20.942], [2.074, 3.828, 20.646], [8.894, 6.575, 15.985], [7.323, 3.5, 22.462], [9.073, 2.353, 22.03], [9.076, 3.831, 20.649], [4.183, 4.804, 18.743], [9.993, 3.61, 16.504], [10.543, 5.518, 16.66], [7.325, 8.754, 22.458], [2.07, 1.104, 20.441], [9.08, 6.359, 20.461], [9.073, 1.106, 20.442], [2.078, 9.075, 20.638], [7.047, 1.801, 18.239], [0.324, 3.499, 22.464], [5.574, 1.102, 20.44], [6.955, 4.666, 18.89], [3.826, 4.942, 20.935], [2.06, 1.106, 18.26], [4.732, 5.577, 14.192], [1.321, 5.717, 14.771], [3.828, 8.756, 22.457], [2.344, 8.093, 18.699], [3.853, 7.174, 15.904], [6.436, 4.73, 15.164], [4.232, 7.496, 18.121], [2.728, 5.449, 16.22], [5.577, 7.606, 22.037], [7.997, 1.358, 10.788], [3.339, 9.952, 18.815], [8.211, 4.547, 16.198], [7.323, 1.058, 22.397], [3.83, 6.311, 22.41], [5.001, 8.826, 15.775], [2.475, 7.447, 14.452], [0.422, 7.812, 18.991], [3.827, 10.191, 20.921], [7.812, 9.885, 18.788], [10.328, 6.993, 14.597], [7.327, 6.311, 22.415], [3.147, 2.626, 15.14], [9.077, 9.077, 20.647], [0.266, 10.579, 18.714], [8.833, 1.141, 18.149], [5.577, 3.827, 20.643], [0.334, 6.312, 22.418], [2.073, 2.352, 22.029], [1.512, 2.839, 17.3], [5.662, 3.024, 18.608], [5.857, 6.253, 18.336], [9.709, 2.841, 18.288], [0.328, 10.193, 20.923], [0.322, 1.058, 22.398], [9.079, 7.61, 22.043], [3.308, 3.686, 16.917], [7.326, 4.945, 20.94], [1.46, 0.703, 14.138], [3.824, 3.5, 22.458], [0.331, 8.756, 22.457], [4.752, 2.304, 13.678], [2.146, 8.165, 16.784], [10.416, 6.588, 11.142], [7.371, 10.224, 9.69], [8.38, 1.005, 13.423], [7.557, 6.324, 14.557], [0.48, 3.861, 14.704], [3.8, 2.183, 18.334], [8.771, 1.669, 16.006], [4.833, 9.466, 17.655], [7.236, 6.048, 10.397], [8.139, 7.174, 12.932], [1.384, 2.82, 12.942], [0.872, 8.999, 15.122]]}, "run_times": ["melt and quench of 2 cells with the learned potential PET-MAD, 64 runs (158 atoms): 2,385 to 8,023 s each on 4 vCPUs (AMD EPYC, Intel Xeon).", "r²SCAN relaxation in VASP, 128 runs (158 atoms): 841 to 3,343 s each on 16 vCPUs (AMD EPYC, Intel Xeon).", "HSE06 single point in VASP, 4 runs (158 atoms): 1,158 to 1,667 s each on 16 vCPUs (AMD EPYC, Intel Xeon)."]}